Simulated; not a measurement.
{"formula": "HfZrS", "space_group": "P3m1", "property": "electric field gradients and quadrupole couplings", "method": {"name": "r²SCAN", "program": "dft", "known_error": "In our tests on 74 crystals, 83 quadrupole couplings of various elements lay typically 10% from the measured ones, and within 25% four times in five, though small ones can be far off."}, "notes": ["The gradients are for atoms at rest. Vzz is the tensor's principal value of largest size. A coupling is the size of eQVzz/h, for the isotope's tabulated quadrupole moment Q (Stone, IAEA, INDC(NDS)-0833, 2021).", "Spin–orbit coupling is left out, which can move the gradients at and beside Hf. In our tests it moved some heavy elements' by next to nothing, and Bi's in Bi₂Se₃ by over half."], "caution": "Some of these results are doubtful; see the notes after them.", "structure": {"cell": {"a": 3.475, "c": 5.682}, "sites": [["Hf", "1a", 0, 0, 0], ["Zr", "1b", "1/3", "2/3", 0.4222], ["S", "1c", "2/3", "1/3", 0.7144]], "relaxed_in": "r²SCAN", "starting_structure": "a calculated one from the Alexandria database"}, "values": {"sites": {"Hf": {"Vzz_1e21_V_per_m2": -2.63, "asymmetry": 0.0, "isotope": "177Hf", "quadrupole_coupling_size_MHz": 214, "highest_NQR_line_MHz": 46.0}, "Zr": {"Vzz_1e21_V_per_m2": -1.07, "asymmetry": 0.0, "isotope": "91Zr", "quadrupole_coupling_size_MHz": 4.54, "highest_NQR_line_MHz": 1.36}, "S": {"Vzz_1e21_V_per_m2": -0.02}}}, "ground_state": {"method": "r²SCAN", "program": "dft", "energy_above_hull_meV_per_atom": 47, "magnetic_order": "none"}, "notes_on_the_results": {"notes": ["By Löwdin's projections, S's p orbital along the axis of Vzz holds 1.53 electrons, and the two across it 1.54 each on average. These counts move charge from anions to cations, so they compare only between sites with like neighbours, and to about 0.03 electron. In our tests an imbalance of under 0.2 electron followed the gradient poorly.", "At Hf and Zr, a coarser mesh of k-points may change the gradient by up to a quarter, or by 0.04 × 10²¹ V/m² where it is small.", "At S the asymmetry comes out as 0.00, with Vzz along c, and 33S's coupling and highest NQR line as 0.036 and 0.018 MHz. Only Vzz is given as a value, and it shows only that the gradient is near zero, since in a metal so small a one may be mostly the k-mesh's noise."]}, "run_times": {"this_property": ["r²SCAN single point with electric field gradients (3 atoms, 20,480 k-points): 30 s on 16 vCPUs (AMD EPYC).", "r²SCAN single point with electric field gradients (3 atoms, 8,640 k-points): 45 s on 4 vCPUs (AMD EPYC).", "r²SCAN single point (3 atoms, 4,356 k-points): 35 s on 4 vCPUs (AMD EPYC).", "Together these used 13 vCPU-minutes."]}}